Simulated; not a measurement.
{"material": "amorphous SiO₂/largely crystalline HfO₂ with an oxide layer of 75% Pb and 25% Ce", "family": "dipole layers between amorphous silica and largely crystalline hafnia", "design": {"dopant": "Pb", "codopant": "Ce", "share": 25}, "added_cations_1e14_per_cm2": {"Ce": 1.81, "Pb": 5.44}, "method": "Learned potentials made this structure. NEP89 quenched the two films, and PET-MAD relaxed them, and then, with every mass set to 25 u, melted the middle of the stack at 5000 K, held it at 3200 K for 4.5 ps, cooled it to 1400 K in 9 ps and then to 100 K, and relaxed it. r²SCAN at 500 eV (PAW, Γ point, dipole correction) then relaxed it for up to 12 steps, towards 0.12 eV/Å. Atoms tagged 0 stayed where the potentials put them, and those tagged 2 moved as one body. The undoped stacks' and crystalline oxides' values were calculated beforehand in the DFT code, with the same PAW files. A threshold shift is the vacuum step of a blank, which is the same stack with a layer of HfO₂, less this stack's.", "check_against_measurements": "This method missed its check: for six elements, differences between mean shifts were 0.32 V off, where 0.25 was allowed and predicting no change gives 0.44. That supports a large change's direction, and not its size. The other quantities are unchecked. No measured shift was compared for Ce. No measured shift was compared for Pb.", "limits": "There is no silicon channel, gate metal or fixed charge, and the layer was put at the interface by hand. The potentials have no explicit long-range electrostatics. PET-MAD's energies favour large dipoles more than r²SCAN's do, so it probably exaggerates differences between layers. The slab's free faces can set its gap. The melt's height is fixed by an assumed volume for each oxide, which the added thickness mostly repeats.", "note": "This is one small glass. Its step scatters from glass to glass by 0.6 to 1.2 V, depending on the layer, so only the mean of many is a prediction. A state's shares are as the DFT code divides it among the atoms, and another division would give other shares.", "zero_of_the_shifts": "The blank only adds HfO₂ to HfO₂, which should shift nothing, yet its vacuum step lies 0.26 ± 0.05 V from that of the stack with no layer, for an unknown cause. So the zero of these shifts is unsure by about that much, and those from the blank were mostly more negative than the measured ones.", "threshold_shift_of_all_cells_V": {"mean": -0.707, "standard_error": 0.065, "cells": 122, "mean_from_the_stack_with_no_layer": -0.448}, "r2SCAN": {"vacuum_step_hafnia_less_silica_eV": -0.997, "slab_gap_eV": 2.058, "highest_filled_state_shares": {"Si": 0.0, "O": 0.72, "Hf": 0.04, "Pb": 0.22, "Ce": 0.02}, "lowest_empty_state_shares": {"Si": 0.0, "O": 0.03, "Hf": 0.0, "Pb": 0.0, "Ce": 0.96}, "threshold_shift_V": -0.844, "largest_force_left_eV_per_angstrom": 0.077, "dopants": {"Ce": {"effective_coordination_number": 5.2, "oxygen_bond_angstrom": 2.235, "share_of_its_oxygens_on_Si": 0.3, "share_of_its_oxygens_on_Hf": 0.5}, "Pb": {"effective_coordination_number": 3.64, "oxygen_bond_angstrom": 2.349, "share_of_its_oxygens_on_Si": 0.25, "share_of_its_oxygens_on_Hf": 0.7}}, "Si_O_Si_bridges": 45, "oxygens_on_one_Si": 6, "O_O_bonds": 0}, "structure_from_the_learned_potentials": {"cell_angstrom": [10.5, 10.5, 30.0], "elements": "Si O O O O Si Si O O O Si O Si O O Si Si O Si Si O O O O O O O Si O O Si O O O O O O O Si O Si Si O O Si O Si O O O O Si O O O O Si O O O Si O O Si O O Si O O Si Si Si O O O O Hf O O Hf Hf O O O O O Hf O O O O O Hf O O O Hf O O O O O O Hf O O Hf Hf Hf O O O O O Hf O O Hf Hf Hf O O Hf O O Hf O O O O Hf Hf O O Hf O Hf O Hf Hf O Hf Hf O Pb O Pb O O O Pb O Pb Pb O O Ce Ce O O O Pb", "tags": "111110100100100011010101010011010011110010011010100100100001111001011011112111211211121112121122212211112122121221111112222221212122112222122222111111111111111111", "positions_angstrom": [[9.402, 4.421, 11.769], [7.304, 9.126, 12.104], [2.259, 8.517, 10.822], [0.232, 1.804, 13.819], [8.258, 4.46, 12.914], [1.683, 9.349, 6.063], [9.163, 6.839, 9.717], [3.358, 4.165, 8.659], [4.925, 0.256, 5.821], [8.323, 8.152, 10.064], [9.61, 0.079, 6.248], [5.833, 0.377, 8.288], [3.545, 2.657, 11.668], [0.012, 7.313, 8.94], [5.95, 8.423, 5.491], [5.747, 9.278, 8.557], [8.253, 1.924, 10.163], [3.104, 4.204, 11.832], [7.364, 8.308, 6.335], [6.16, 1.577, 12.25], [2.105, 6.207, 7.906], [9.646, 5.626, 14.835], [8.967, 1.576, 6.069], [8.631, 5.614, 18.947], [4.511, 8.769, 7.612], [5.57, 8.96, 10.088], [7.072, 8.589, 7.919], [4.584, 9.181, 6.018], [8.678, 0.369, 10.503], [2.485, 1.919, 12.578], [1.116, 0.447, 8.368], [4.971, 2.667, 12.424], [8.209, 4.13, 6.76], [3.106, 8.949, 5.34], [0.427, 4.476, 12.485], [2.379, 6.502, 12.398], [6.779, 2.018, 10.798], [5.28, 0.172, 12.105], [8.014, 2.541, 6.992], [8.266, 6.064, 8.66], [8.593, 9.353, 11.084], [0.682, 6.831, 7.535], [0.907, 7.991, 6.456], [10.095, 8.99, 11.58], [5.709, 9.188, 11.676], [1.533, 2.036, 8.353], [1.589, 0.984, 13.519], [8.243, 2.182, 8.563], [1.422, 5.202, 10.218], [2.145, 10.183, 7.375], [6.48, 2.259, 6.584], [1.085, 9.557, 11.217], [10.131, 0.107, 7.805], [10.202, 5.732, 6.879], [7.217, 1.552, 13.421], [7.892, 6.78, 6.166], [8.597, 5.654, 7.11], [3.987, 2.076, 7.393], [8.492, 9.428, 5.928], [9.351, 5.83, 10.963], [1.768, 5.093, 11.804], [3.691, 6.47, 10.086], [9.21, 3.083, 10.852], [5.31, 1.259, 7.025], [0.48, 10.253, 5.369], [3.511, 2.121, 10.124], [3.064, 2.584, 8.591], [1.084, 0.039, 9.933], [4.609, 8.034, 12.168], [2.675, 5.5, 9.226], [3.292, 7.417, 11.366], [8.348, 4.658, 14.544], [3.738, 0.241, 21.071], [3.227, 9.398, 17.466], [1.963, 9.326, 22.846], [1.866, 3.452, 19.154], [7.273, 9.469, 19.223], [5.799, 2.778, 18.846], [8.961, 9.326, 22.845], [3.526, 9.422, 19.534], [2.176, 6.687, 20.482], [3.713, 9.0, 24.659], [7.039, 7.944, 20.62], [1.466, 10.139, 12.648], [0.094, 2.88, 20.772], [1.959, 1.353, 22.645], [0.009, 4.277, 19.119], [2.254, 0.664, 19.016], [5.004, 0.39, 16.216], [5.462, 4.074, 22.845], [7.219, 2.729, 20.934], [8.963, 4.078, 22.848], [5.363, 6.772, 20.447], [9.163, 8.353, 19.356], [3.712, 1.307, 24.599], [0.211, 6.559, 24.609], [3.714, 10.439, 23.128], [5.426, 0.056, 19.068], [7.212, 6.558, 24.604], [1.963, 4.078, 22.843], [1.691, 8.39, 19.583], [7.182, 5.464, 21.047], [8.594, 0.452, 18.881], [5.505, 1.485, 20.526], [0.215, 3.748, 24.658], [0.259, 5.096, 17.303], [5.462, 7.853, 24.235], [0.211, 10.441, 23.129], [5.144, 8.953, 16.884], [7.211, 3.748, 24.66], [1.006, 2.313, 16.609], [0.211, 9.001, 24.658], [8.96, 1.354, 22.648], [2.523, 5.149, 15.299], [3.848, 4.069, 18.963], [3.832, 2.715, 20.515], [3.749, 5.368, 20.979], [8.967, 1.583, 20.522], [7.197, 4.118, 19.5], [8.961, 7.854, 24.235], [8.963, 6.605, 22.651], [3.714, 6.558, 24.607], [5.462, 2.602, 24.234], [5.46, 1.353, 22.648], [0.212, 1.308, 24.601], [1.886, 1.853, 20.579], [7.21, 8.999, 24.659], [2.768, 5.902, 18.678], [5.46, 6.601, 22.651], [0.223, 5.775, 20.67], [8.962, 2.602, 24.234], [1.961, 7.855, 24.238], [5.067, 8.088, 18.813], [8.883, 3.089, 18.923], [0.212, 5.193, 23.136], [5.463, 9.324, 22.843], [3.713, 5.191, 23.133], [7.213, 1.307, 24.605], [8.771, 6.846, 20.542], [7.213, 5.19, 23.133], [1.961, 6.605, 22.654], [1.962, 2.603, 24.231], [7.213, 10.441, 23.131], [3.712, 3.749, 24.658], [4.652, 5.714, 14.433], [2.35, 0.554, 14.863], [6.029, 2.319, 16.571], [5.562, 5.324, 18.988], [7.221, 0.181, 21.02], [0.197, 0.325, 20.854], [0.169, 9.822, 18.546], [7.082, 5.333, 15.302], [8.674, 6.688, 16.729], [2.195, 6.934, 16.723], [8.834, 3.266, 15.258], [7.122, 8.911, 17.274], [2.839, 1.106, 16.822], [0.706, 3.945, 15.421], [4.511, 7.434, 15.794], [3.753, 7.935, 20.952], [3.914, 3.087, 17.136], [8.864, 1.07, 14.808]]}, "structure_after_r2SCAN": {"cell_angstrom": [10.5, 10.5, 30.0], "elements": "Si O O O O Si Si O O O Si O Si O O Si Si O Si Si O O O O O O O Si O O Si O O O O O O O Si O Si Si O O Si O Si O O O O Si O O O O Si O O O Si O O Si O O Si O O Si Si Si O O O O Hf O O Hf Hf O O O O O Hf O O O O O Hf O O O Hf O O O O O O Hf O O Hf Hf Hf O O O O O Hf O O Hf Hf Hf O O Hf O O Hf O O O O Hf Hf O O Hf O Hf O Hf Hf O Hf Hf O Pb O Pb O O O Pb O Pb Pb O O Ce Ce O O O Pb", "tags": "111110100100100011010101010011010011110010011010100100100001111001011011112111211211121112121122212211112122121221111112222221212122112222122222111111111111111111", "positions_angstrom": [[9.4, 4.412, 11.783], [7.316, 9.121, 12.097], [2.263, 8.454, 10.793], [0.293, 1.68, 13.844], [8.298, 4.418, 12.967], [1.683, 9.349, 6.063], [9.163, 6.83, 9.724], [3.358, 4.165, 8.659], [4.925, 0.256, 5.821], [8.331, 8.153, 10.056], [9.61, 0.079, 6.248], [5.833, 0.377, 8.288], [3.552, 2.609, 11.675], [0.012, 7.313, 8.94], [5.95, 8.423, 5.491], [5.747, 9.278, 8.557], [8.255, 1.918, 10.16], [3.073, 4.14, 11.851], [7.364, 8.308, 6.335], [6.168, 1.556, 12.233], [2.105, 6.207, 7.906], [9.74, 5.46, 14.926], [8.967, 1.576, 6.069], [8.647, 5.363, 19.016], [4.511, 8.769, 7.612], [5.587, 8.963, 10.088], [7.072, 8.589, 7.919], [4.584, 9.181, 6.018], [8.704, 0.368, 10.5], [2.553, 1.824, 12.612], [1.116, 0.447, 8.368], [4.992, 2.659, 12.404], [8.209, 4.13, 6.76], [3.106, 8.949, 5.34], [0.424, 4.444, 12.468], [2.399, 6.46, 12.405], [6.773, 1.98, 10.773], [5.28, 0.154, 12.106], [8.014, 2.541, 6.992], [8.266, 6.064, 8.66], [8.606, 9.35, 11.076], [0.682, 6.831, 7.535], [0.907, 7.991, 6.456], [10.107, 8.98, 11.569], [5.715, 9.171, 11.678], [1.533, 2.036, 8.353], [1.66, 0.874, 13.542], [8.243, 2.182, 8.563], [1.426, 5.199, 10.22], [2.145, 10.183, 7.375], [6.48, 2.259, 6.584], [1.11, 9.513, 11.201], [10.131, 0.107, 7.805], [10.202, 5.732, 6.879], [7.244, 1.517, 13.384], [7.892, 6.78, 6.166], [8.597, 5.654, 7.11], [3.987, 2.076, 7.393], [8.492, 9.428, 5.928], [9.328, 5.829, 10.983], [1.768, 5.062, 11.807], [3.713, 6.434, 10.095], [9.197, 3.081, 10.853], [5.31, 1.259, 7.025], [0.48, 10.253, 5.369], [3.508, 2.103, 10.119], [3.064, 2.584, 8.591], [1.11, 0.011, 9.926], [4.618, 8.016, 12.16], [2.675, 5.5, 9.226], [3.306, 7.38, 11.374], [8.418, 4.547, 14.604], [3.77, -0.006, 21.153], [3.23, 9.144, 17.549], [1.992, 9.085, 22.934], [1.89, 3.199, 19.256], [7.308, 9.211, 19.323], [5.814, 2.509, 18.917], [8.991, 9.085, 22.932], [3.544, 9.162, 19.632], [2.196, 6.438, 20.58], [3.743, 8.759, 24.746], [7.058, 7.682, 20.688], [1.524, 10.05, 12.639], [0.114, 2.632, 20.866], [1.988, 1.112, 22.732], [0.032, 4.02, 19.214], [2.291, 0.422, 19.107], [5.011, 0.166, 16.325], [5.492, 3.833, 22.932], [7.237, 2.479, 21.014], [8.992, 3.837, 22.936], [5.382, 6.521, 20.531], [9.197, 8.096, 19.459], [3.741, 1.066, 24.687], [0.24, 6.318, 24.697], [3.743, 10.198, 23.216], [5.453, -0.213, 19.145], [7.242, 6.317, 24.692], [1.993, 3.836, 22.931], [1.708, 8.134, 19.682], [7.214, 5.206, 21.127], [8.632, 0.189, 18.977], [5.527, 1.224, 20.606], [0.244, 3.507, 24.746], [0.316, 4.839, 17.398], [5.491, 7.612, 24.322], [0.241, 10.2, 23.217], [5.161, 8.723, 16.984], [7.24, 3.507, 24.748], [0.998, 2.048, 16.681], [0.241, 8.76, 24.746], [8.989, 1.113, 22.736], [2.575, 4.952, 15.376], [3.862, 3.82, 19.063], [3.865, 2.467, 20.607], [3.768, 5.12, 21.064], [8.992, 1.338, 20.608], [7.218, 3.857, 19.578], [8.991, 7.613, 24.323], [8.993, 6.364, 22.738], [3.743, 6.316, 24.694], [5.491, 2.361, 24.322], [5.489, 1.112, 22.736], [0.241, 1.066, 24.689], [1.916, 1.609, 20.672], [7.24, 8.758, 24.747], [2.793, 5.659, 18.771], [5.489, 6.36, 22.739], [0.246, 5.521, 20.752], [8.992, 2.361, 24.322], [1.991, 7.614, 24.326], [5.062, 7.826, 18.9], [8.912, 2.829, 19.012], [0.242, 4.952, 23.223], [5.493, 9.083, 22.93], [3.742, 4.95, 23.221], [7.242, 1.066, 24.693], [8.793, 6.58, 20.626], [7.242, 4.949, 23.22], [1.99, 6.364, 22.741], [1.992, 2.362, 24.318], [7.243, 10.2, 23.219], [3.741, 3.508, 24.746], [4.65, 5.517, 14.533], [2.422, 0.425, 14.876], [5.991, 2.115, 16.635], [5.578, 5.062, 19.083], [7.247, -0.072, 21.103], [0.231, 0.075, 20.929], [0.198, 9.557, 18.636], [7.168, 5.217, 15.39], [8.717, 6.529, 16.838], [2.183, 6.717, 16.842], [8.873, 3.117, 15.266], [7.137, 8.61, 17.371], [2.819, 0.86, 16.914], [0.741, 3.743, 15.516], [4.515, 7.212, 15.894], [3.775, 7.685, 21.048], [3.893, 2.845, 17.224], [8.878, 0.954, 14.765]]}, "run_times": ["melt and quench of 2 cells with the learned potential PET-MAD, 64 runs (162 atoms): 2,190 to 7,304 s each on 4 vCPUs (AMD EPYC, Intel Xeon).", "r²SCAN relaxation, 128 runs (162 atoms): 320 to 14,587 s each on 16 vCPUs (AMD EPYC, Intel Xeon).", "HSE06 single point, 3 runs (162 atoms): 591 to 923 s each on 16 vCPUs (AMD EPYC)."]}